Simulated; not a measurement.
{"formula": "Sr2Ge", "space_group": "P6_3/mmc", "property": "relaxed structure and formation energy", "method": {"name": "r²SCAN", "program": "dft", "known_error": "On alloys and other crystals with few anions or none in our tests, it missed measured formation enthalpies by 0.05 eV per atom and volumes by 1.5% on average. Its competing phases and elements may have used any of our builds. Put on one zero, their energies agreed within 0.13 meV per atom in nine of ten, but about one magnetic run in fifty ended in another state."}, "notes": ["A learned potential took the relaxation's first steps, and DFT finished it. No distortion of lower symmetry was looked for, except any that an order of spins or orbitals brings, so the crystal may be unstable against one.", "The hull is built from a list of measured and predicted phases of these elements, in the same method. Most of those were relaxed by a learned potential and then loosely by DFT, which in a few left the potential's cell as it was.", "The states at the Fermi level are averaged over about 0.1 eV.", "A label such as Sr1 counts that element's sites, in the structure's order.", "The formation energy is relative to fcc Sr (ferromagnetic in r²SCAN, unlike the real metal; the moments lower that metal by about 8 meV per Sr atom) and diamond Ge."], "values": {"formation_energy_eV_per_atom": -0.566, "energy_above_hull_meV_per_atom": 84, "cohesive_energy_eV_per_atom": 3.06, "band_gap_eV": 0.0, "states_at_fermi_level_per_eV_per_atom": 0.04, "unenhanced_sommerfeld_coefficient_mJ_per_K2_per_mol_of_atoms": 0.1, "density_g_per_cm3": 4.27, "volume_Å3_per_atom": 32.14, "magnetic_order": "none", "dimensions_of_bonding": 3, "is_polar": false, "nearest_neighbours_Å": {"Sr–Ge": 3.13, "Sr–Sr": 3.66}, "neighbours": {"Sr1": "8 Sr (6 at 3.66 and 2 at 3.80 Å) and 6 Ge at 3.66 Å", "Sr2": "5 Ge (3 at 3.13 and 2 at 3.80 Å) and 6 Sr at 3.66 Å", "Ge": "11 Sr (3 at 3.13, 6 at 3.66 and 2 at 3.80 Å)"}, "lowest_mixture_of_other_formulas": [{"formula": "Sr5Ge3", "space_group": "I4/mcm", "share_of_atoms": 0.533, "formation_energy_eV_per_atom": -0.661, "structure_is_from": "the Materials Project"}, {"formula": "Sr5Ge2", "space_group": "C2/c", "share_of_atoms": 0.467, "formation_energy_eV_per_atom": -0.51, "structure_is_from": "Alexandria"}], "energy_above_that_mixture_meV_per_atom": 25}, "measured": ["Measured on Sr2Ge (Pnma): volume 33.67 Å³/atom (diffraction)."], "structure": {"cell": {"a": 5.414, "c": 7.599}, "sites": [["Sr", "2a", 0, 0, 0], ["Sr", "2c", "1/3", "2/3", 0.25], ["Ge", "2d", "1/3", "2/3", 0.75]], "relaxed_in": "r²SCAN", "before_relaxation": {"source": "a calculated one from the Alexandria database", "space_group": "P6_3/mmc", "cell": {"a": 5.462, "c": 7.605}, "sites": [["Sr", "2a", 0, 0, 0], ["Sr", "2c", "1/3", "2/3", 0.25], ["Ge", "2d", "1/3", "2/3", 0.75]]}}, "notes_on_the_results": {"notes": ["The crystal lies 84 meV per atom above another structure of this formula, a measured one (COD 1520914) in space group Pnma. That structure has a formation energy of −0.649 eV per atom and 33.5 Å³ per atom, and is listed with 12 atoms in its primitive cell. On its own mesh of k-points, that structure's gap is 0.7 eV in r²SCAN (a full calculation, which looks between those k-points, may find it up to 1 eV narrower, or closed).", "No moments survive from a start with parallel spins.", "It has no gap, as the valence and conduction bands overlap, by at least 0.24 eV."]}, "run_times": {"relaxation_and_ground_state": ["The learned potential PET-MAD, first guess at the structure, which DFT may not use (6 atoms): 7 s on 4 vCPUs (AMD EPYC).", "r²SCAN single point, 5 runs (6 atoms): from 7 s (100 k-points, light settings) to 16 s (100 k-points, spin-polarised, light settings) on 4 vCPUs (Intel Xeon), summing to 63 s.", "r²SCAN relaxation (6 atoms, 108 k-points, 4 steps): 10 s on 4 vCPUs (Intel Xeon).", "r²SCAN single point with band energies, 3 runs (6 atoms, 384 k-points): from 15 s (bands at 28 k-points) to 19 s (bands at 109 k-points) on 4 vCPUs (Intel Xeon), summing to 51 s.", "r²SCAN single point with band energies (6 atoms, 384 k-points, bands at 341 k-points): 13 s on 16 vCPUs (Intel Xeon).", "Together these used 12 vCPU-minutes."]}}